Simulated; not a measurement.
{"formula": "La5RhSe4", "space_group": "I4/mmm", "property": "electric field gradients and quadrupole couplings", "method": {"name": "r²SCAN+rVV10", "program": "dft", "known_error": "In our tests on 74 crystals, 83 quadrupole couplings of various elements lay typically 10% from the measured ones, and within 25% four times in five, though small ones can be far off."}, "notes": ["The gradients are for atoms at rest. Vzz is the tensor's principal value of largest size. A coupling is the size of eQVzz/h, for the isotope's tabulated quadrupole moment Q (Stone, IAEA, INDC(NDS)-0833, 2021). A site's number counts its element's sites in the structure's order."], "caution": "Some of these results are doubtful; see the notes after them.", "values": {"sites": {"La1": {"Vzz_1e21_V_per_m2": 2.71, "asymmetry": 0.0, "Vzz_axis": "along c (towards a neighbouring Se)", "isotope": "139La", "quadrupole_coupling_size_MHz": 13.5, "highest_NQR_line_MHz": 2.9}, "La2": {"Vzz_1e21_V_per_m2": -0.16, "asymmetry": 0.0, "Vzz_axis": "along c (towards a neighbouring Se)", "isotope": "139La", "quadrupole_coupling_size_MHz": 0.777, "highest_NQR_line_MHz": 0.167}, "La3": {"Vzz_1e21_V_per_m2": 4.25, "asymmetry": 0.0, "Vzz_axis": "along c (along its bonds to Rh and Se)", "isotope": "139La", "quadrupole_coupling_size_MHz": 21.1, "highest_NQR_line_MHz": 4.53}, "Rh": {"Vzz_1e21_V_per_m2": 16.6, "asymmetry": 0.0}, "Se1": {"Vzz_1e21_V_per_m2": -2.3, "asymmetry": 0.0}, "Se2": {"Vzz_1e21_V_per_m2": 0.46, "asymmetry": 0.0}}}, "structure": {"cell": {"a": 4.301, "c": 30.102}, "sites": [["La", "2a", 0, 0, 0], ["La", "4e", 0, 0, 0.2033], ["La", "4e", 0, 0, 0.4078], ["Rh", "2b", 0, 0, 0.5], ["Se", "4e", 0, 0, 0.1018], ["Se", "4e", 0, 0, 0.305]], "relaxed_in": "r²SCAN+rVV10", "starting_structure": "a calculated one from the Alexandria database"}, "ground_state": {"method": "r²SCAN+rVV10", "program": "dft", "energy_above_hull_meV_per_atom": 31, "magnetic_order": "none"}, "notes_on_the_results": {"notes": ["At La1, a coarser mesh of k-points changes the gradient by 7%.", "At La2, a coarser mesh of k-points changes the gradient by 17%.", "At Rh, Se1 and Se2, a coarser mesh of k-points may change the gradient by up to a quarter, or by 0.04 × 10²¹ V/m² where it is small."]}, "run_times": {"this_property": ["r²SCAN+rVV10 single point with electric field gradients, 2 runs (10 atoms): 15 s (675 k-points) and 25 s (1,600 k-points) on 16 vCPUs (AMD EPYC)."]}}